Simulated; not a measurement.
{"formula": "Li2MoBr6", "space_group": "R-3", "property": "Bader charges", "method": {"name": "r²SCAN+U+rVV10 (U = 2.7 eV on Mo), with Bader's analysis of the density", "program": "our DFT code", "known_error": "In our tests on over 100 crystals, our DFT code's and VASP's mean charges of an element differed by 0.01 e in the median, and by about 0.3 e at most, in perchlorates, where our DFT code's match a calculation with all the electrons."}, "notes": ["A Bader charge is not an oxidation state: in a salt it's usually smaller, and in an alloy it also counts how the atoms share the space.", "Our own script averages the atoms' charges, and gives any maximum of the density on a bond between two like atoms of a non-metal or metalloid to those atoms.", "The remaining notes are on the crystal's structure and ground state.", "r²SCAN+U+rVV10 can choose the wrong magnetic order, or give one to a crystal that really has none."], "caution": "The crystal's structure or ground state is in some doubt; see the notes after the results.", "values": {"mean_charges_e": {"Li": 0.91, "Mo": 1.73, "Br": -0.59}, "mean_basin_volumes_Å3": {"Li": 3.7, "Mo": 13.7, "Br": 34.7}}, "structure": {"cell": {"a": 6.592, "c": 18.273}, "sites": [["Li", "6c", 0, 0, 0.3322], ["Mo", "3a", 0, 0, 0], ["Br", "18f", 0.0025, 0.319, 0.0809]], "relaxed_in": "r²SCAN+U+rVV10 (U = 2.7 eV on Mo)", "starting_structure": "a calculated one, made by putting other elements into a structure from the Materials Project or the Crystallography Open Database and relaxing it with the learned potential PET-OMat"}, "ground_state": {"method": "r²SCAN+U+rVV10", "program": "our DFT code", "energy_above_hull_meV_per_atom": 32, "magnetic_order": "ferromagnetic"}, "notes_on_the_results": {"notes": ["The remaining notes are on the crystal's structure and ground state.", "The gap depends on the magnetic order: on the k-points of the final runs in r²SCAN+U+rVV10, an order with opposed spins at +3.4 meV per Mo has a gap about 0.3 eV wider than the given order's.", "The gap in r²SCAN+U+rVV10 may be too narrow, but a U on Mo or W can also open a gap in a crystal that is really a metal."]}, "run_times": {"this_property": ["Our DFT code, r²SCAN+U+rVV10 single point with Bader charges (9 atoms, 200 k-points, spin-polarised): 13 s on 16 vCPUs (Intel Xeon)."]}}